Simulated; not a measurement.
{"what": "Modifying a surface, as before an etch: NH₂ replaced by Cl, on β-Si₃N₄(10-10) with 4.5 NH₂ and 4.5 NH per nm²", "coverage": "4 exchanges in the cell, which is 3.0 per nm², or 2/3 for each (1×1) cell of the unreconstructed face", "series": "The coverage changes, through 1, 2, 4 and 6 in the cell.", "method": "Plane-wave PAW DFT in our DFT code, with a smooth cutoff centred on 570 eV, a Γ-centred 2×2 mesh, a dipole correction, and Gaussian smearing of 0.02 eV, extrapolated to zero. Slabs and gases were relaxed in r²SCAN+rVV10. RPBE, rev-vdW-DF2 and HSE06 are single points on the r²SCAN+rVV10 structures and lattice, and of those only rev-vdW-DF2 has dispersion. The cell keeps the untreated lattice, so a modified layer can be strained. Energies have no zero-point, thermal or spin–orbit terms, and none is a barrier. Each slab's energy had a search for lower electronic states, spin-polarised ones included (a lighter one in HSE06). Each gas is the lowest of a few shapes, in each functional's own lowest spin, which needn't be the measured ground state.", "starting_surface": "H₃₀N₅₄Si₃₆, over 132.4 Å². The slab was cut from the bulk crystal, with six planes of Si. Its lowest layers are held at the bulk's places, and their cut bonds are capped with H. Its top was annealed with the learned potential PET-MAD-S 1.6, and r²SCAN+rVV10 then chose among several forms.", "search": "Basin hopping with short anneals, on the learned potentials PET-MAD-XS and PET-MAD-S (1.6), which have no spin, tried 5,432 structures, with the added atoms on the surface, in its bonds and beneath it. The lowest structures with other added elements were also tried here, first on a learned potential. The surface's own atoms could move, but none was added or lost beyond the exchange, which fixes only the net composition. A structure didn't count if a molecule had come off (but for a hydride that hydrogen bonds hold), if two like added atoms had bonded, if one lay among the held atoms, or if it stood over 6 Å above the starting top. DFT calculated 7 of them and relaxed 5, with PET-MAD-S choosing the optimiser's steps. The lowest in this cell needn't be the real surface's form, nor one that it can reach.", "known_errors": "This surface's values haven't been checked against measurements. On elemental metals, r²SCAN+rVV10 overbound 14 measured adatoms by a mean 12% of their bonds (0.41 eV), and RPBE erred by 5%. Against nine measured enthalpies of reactions among main-group gases, the bare electronic energies were off by a mean 2% (0.16 eV) in r²SCAN+rVV10, 8% in RPBE, 5% in rev-vdW-DF2 and 2% in HSE06. Against four of tungsten's fluorides, which also lack spin–orbit coupling, r²SCAN+rVV10 overbound by a mean 7% (0.9 eV). Removal energies haven't been checked against measurements, and aren't etch rates. They can jump by several eV between coverages, with how well the hole heals. Of about 1,600 whose remaining atoms another calculation also reached, a fifth were over 10% lower with the rest in its lowest known form. RPBE's removal energies can be far below the others'. In one test each on Si, TiN and HfO₂, relaxing the slabs in RPBE at its own volume raised them by 1, 5 and 19% (up to 0.65 eV), which closed under a fifth of that difference. A second search, twice as hard and from another seed, ended over 0.05 eV a cell above or below the first in 3 of 78 plain overlayers, and in 33 of 76 rebuilt layers. Those 33 differed by a median 3% of the mean reaction energy (0.04 eV), and four by over 10%. On the same structures and one k-point, VASP differed from our DFT code by a mean 0.7% in both 173 reaction energies (0.01 eV) and 100 removal energies (0.03 eV).", "lowest_structure_in_r²SCAN+rVV10": "The added atoms lie on the surface, and break none of its back bonds.", "reaction_energies_eV (negative is downhill)": [{"reaction": "NH₂(surface) + HCl(g) → Cl(surface) + NH₃(g)", "mean_from_the_starting_surface": {"r²SCAN+rVV10": -0.23, "RPBE": -0.24, "rev-vdW-DF2": -0.22, "HSE06": -0.23}, "methods_on_its_sign": "they agree", "mean_from_2_to_4_in_the_cell": {"r²SCAN+rVV10": -0.16, "RPBE": -0.18, "rev-vdW-DF2": -0.16, "HSE06": -0.15}}, {"reaction": "NH₂(surface) + 1/2 Cl₂(g) → Cl(surface) + 1/2 N₂(g) + H₂(g)", "mean_from_the_starting_surface": {"r²SCAN+rVV10": -0.2, "RPBE": -0.34, "rev-vdW-DF2": -0.24, "HSE06": -0.1}, "methods_on_its_sign": "they agree"}], "the_modified_layer": {"about": "All in r²SCAN+rVV10, as means over each group. For the surface's own atoms, two numbers are the values before and after the modification. Bonds are judged by distance. A back bond joins two of the starting surface's atoms, other than H and terminal groups, and counts as broken once it's 25% longer or another atom has gone into it. ICOHP (more negative for a stronger covalent bond, and not a bond energy) and the bond order ICOBI come from our DFT code's own, still provisional projection, and compare only between bonds of the same elements. Bader's charges are left out where their basins are in doubt. Löwdin's depend on the projection, and show only trends.", "added_atoms": [{"atoms": "4 Cl, bonded to 1 Si", "height_over_those_Å": 2.05, "Bader_charge_e": -0.8, "Löwdin_charge_e": -0.27, "Cl–Si": {"length_Å": 2.07, "ICOHP_eV": -7.29, "ICOBI": 0.82}}], "lowest_and_highest_added_atom_over_the_starting_top_Å": [-0.26, -0.17], "mean_distance_to_the_nearest_like_added_atom_Å": {"Cl": 3.01}, "the_surface's_atoms": [{"atoms": "4 Si, bonded to 1 Cl of the added atoms", "rise_Å": -0.04, "Bader_charge_e": [3.21, 3.17], "change_of_Löwdin_charge_e": -0.1, "back_bonds_an_atom": {"before": 3.0, "kept": 3.0}, "kept_back_bonds": {"to": "N", "length_Å": [1.733, 1.72], "ICOHP_eV": [-8.15, -8.19], "ICOBI": [0.793, 0.816]}}], "broken_back_bonds_in_the_cell": 0}, "levels_eV": {"about": "The edges are the highest filled and lowest empty levels on the mesh, from the vacuum over the top face. The whole slab's are often states of its untreated back, so the upper half's take only levels with a third or more of their weight above about the starting slab's middle, and can jump by 1 eV or more as a level crosses that share. They are a thin slab's, which may be surface states, and aren't the bulk's ionisation energy or electron affinity.", "edges": {"r²SCAN+rVV10": {"before": {"whole_slab": [-4.79, -0.71], "upper_half": [-4.79, -0.71]}, "after": {"whole_slab": [-5.67, -1.15], "upper_half": [-5.67, -1.15]}}, "HSE06": {"before": {"whole_slab": [-5.43, -0.76], "upper_half": [-5.43, -0.76]}, "after": {"whole_slab": [-6.33, -1.09], "upper_half": [-6.33, -1.09]}}}, "rise_of_the_vacuum_level_over_the_held_atoms'_potential": {"r²SCAN+rVV10": 1.08, "RPBE": 1.06, "rev-vdW-DF2": 1.03, "HSE06": 1.1}}, "other_structures": {"others_that_r²SCAN+rVV10_relaxed_to_within_0.01_to_0.2_eV_a_cell": 2, "some_with_other_sites_or_bonds (which needn't be the next lowest)": [{"r²SCAN+rVV10_energy_above_this_one_eV_a_cell": 1.45, "added_atoms": "4 Cl bonded to 1 Si. Broken bonds of the surface's own: 1."}]}, "structure": {"about": "Relaxed in r²SCAN+rVV10, in Cartesian Å, and without its 60 deepest atoms.", "cell": [[11.558, 0.0, 0.0], [-1.572, 11.451, 0.0], [0.0, 0.0, 29.0]], "added": ["Cl 5.82 5.51 10.90", "Cl 1.27 9.31 10.90", "Cl 7.64 3.12 10.81", "Cl 3.21 7.00 10.81"], "others": ["H 9.55 2.09 11.15", "H -0.48 11.39 11.11", "H 10.71 0.89 11.00", "H -1.28 10.01 10.81", "N 10.28 1.71 10.59", "N -1.16 10.96 10.50", "H 6.98 8.88 9.28", "H 1.94 3.18 9.28", "H -0.18 5.04 9.27", "H 4.84 10.76 9.27", "H 4.20 1.22 9.27", "H 9.24 6.90 9.26", "Si 10.12 1.62 8.90", "Si 5.72 5.44 8.85", "Si 1.33 9.26 8.82", "Si -0.89 11.13 8.81", "Si 3.49 7.31 8.80", "Si 7.89 3.48 8.78", "N 2.96 8.89 8.39", "N 5.13 6.99 8.37", "N 7.34 5.06 8.37", "N 9.52 3.17 8.37", "N 0.76 10.80 8.34", "N 0.16 1.24 8.33", "N 9.15 7.16 8.29", "N 4.78 10.99 8.29", "N -0.22 5.26 8.29", "N 6.96 9.08 8.29", "N 4.16 1.44 8.29", "N 1.97 3.35 8.28", "N 4.66 4.24 8.20", "N 9.05 0.43 8.19", "N 0.28 8.05 8.18", "N 9.64 9.94 8.12", "N 6.84 2.32 8.08", "N 2.47 6.14 8.08", "Si 8.00 10.29 7.68", "Si 5.20 2.65 7.68", "Si 10.19 8.37 7.68", "Si 3.01 4.55 7.67", "Si 7.41 0.73 7.67", "Si 0.82 6.46 7.67", "Si 3.87 9.93 7.31", "Si 6.05 8.02 7.31", "Si 10.43 4.19 7.31", "Si 8.24 6.10 7.30", "Si 1.06 2.28 7.30", "Si 3.25 0.39 7.30"]}, "run_times": ["r²SCAN+rVV10 relaxation of the starting surface in our DFT code, with other functionals' single points (120 atoms): 302 s on 16 vCPUs (AMD EPYC).", "r²SCAN+rVV10 relaxations of a gas in our DFT code, with other functionals' single points, 5 runs (2 to 4 atoms): 29 to 291 s each on 8 vCPUs (AMD EPYC).", "r²SCAN+rVV10 relaxations with the treatment undone, in our DFT code (120 atoms): 603 s on 16 vCPUs (AMD EPYC).", "HSE06 single points in our DFT code, from r²SCAN+rVV10's states, 2 runs (112 to 120 atoms): 30 to 31 s each on one H100.", "basin hopping on the learned potentials PET-MAD-XS and PET-MAD-S (1.6), 2 runs (112 atoms): 1,037 to 1,527 s each on 16 vCPUs (AMD EPYC, Intel Xeon).", "r²SCAN+rVV10 relaxations of a coverage's candidates in our DFT code, with other functionals' single points (112 atoms): 1,702 s on 16 vCPUs (Intel Xeon).", "relaxations with a learned potential, and not DFT, 2 runs (112 atoms): 1 s each on one shared H100.", "a look for atoms to remove, on the learned potential PET-MAD-S (1.6): 1 s on 16 vCPUs (AMD EPYC)."]}